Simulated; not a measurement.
{"formula": "Ca6Al3Si8N18", "space_group": "P1", "property": "electric field gradients and quadrupole couplings", "method": {"name": "r²SCAN", "program": "dft", "known_error": "In our tests on 74 crystals, none a known magnet or with a U, 83 quadrupole couplings lay typically 10% from the measured ones, but small ones can be far off, and in four salts with nearly degenerate d orbitals Fe's Mössbauer splittings were mostly 1.6 to 3 times too large."}, "notes": ["The gradients are for atoms at rest. Vzz is the tensor's principal value of largest size. A coupling is the size of eQVzz/h, for the isotope's tabulated quadrupole moment Q (Stone, IAEA, INDC(NDS)-0833, 2021). A site's number counts its element's sites in the structure's order.", "The gradients are those of the magnetic state, whose order, uneven filling of the orbitals or slight distortion can give a site a gradient or an asymmetry that the structure's symmetry forbids. Where it makes a site's atoms differ, the largest is given. An NQR line leaves out the hyperfine field of that order, which would split it.", "The remaining notes are on the crystal's structure and ground state.", "Where the moments lie on non-metals, the gap in r²SCAN can be far narrower than a hybrid functional's.", "r²SCAN can choose the wrong magnetic order, or give one to a crystal that really has none."], "caution": "Some of these results are doubtful; see the notes after them.", "values": {"sites": {"Ca1": {"Vzz_1e21_V_per_m2": 1.94, "asymmetry": 0.89, "isotope": "43Ca", "quadrupole_coupling_size_MHz": 1.92, "highest_NQR_line_MHz": 0.376}, "Ca2": {"Vzz_1e21_V_per_m2": -4.39, "asymmetry": 0.51, "isotope": "43Ca", "quadrupole_coupling_size_MHz": 4.34, "highest_NQR_line_MHz": 0.904}, "Ca3": {"Vzz_1e21_V_per_m2": -1.98, "asymmetry": 0.55, "isotope": "43Ca", "quadrupole_coupling_size_MHz": 1.96, "highest_NQR_line_MHz": 0.406}, "Ca4": {"Vzz_1e21_V_per_m2": -2.81, "asymmetry": 0.3, "isotope": "43Ca", "quadrupole_coupling_size_MHz": 2.77, "highest_NQR_line_MHz": 0.589}, "Ca5": {"Vzz_1e21_V_per_m2": -5.47, "asymmetry": 0.46, "isotope": "43Ca", "quadrupole_coupling_size_MHz": 5.4, "highest_NQR_line_MHz": 1.13}, "Ca6": {"Vzz_1e21_V_per_m2": -3.14, "asymmetry": 0.32, "isotope": "43Ca", "quadrupole_coupling_size_MHz": 3.1, "highest_NQR_line_MHz": 0.657}, "Al1": {"Vzz_1e21_V_per_m2": -1.33, "asymmetry": 0.09, "Vzz_axis": "at 13° to its shortest bond (to N)", "isotope": "27Al", "quadrupole_coupling_size_MHz": 4.73, "highest_NQR_line_MHz": 1.42}, "Al2": {"Vzz_1e21_V_per_m2": -1.32, "asymmetry": 0.82, "Vzz_axis": "at 13° to its shortest bond (to N)", "isotope": "27Al", "quadrupole_coupling_size_MHz": 4.7, "highest_NQR_line_MHz": 1.28}, "Al3": {"Vzz_1e21_V_per_m2": -1.69, "asymmetry": 0.13, "Vzz_axis": "at 15° to its shortest bond (to N)", "isotope": "27Al", "quadrupole_coupling_size_MHz": 6.0, "highest_NQR_line_MHz": 1.79}, "Si1": {"Vzz_1e21_V_per_m2": -1.98, "asymmetry": 0.72}, "Si2": {"Vzz_1e21_V_per_m2": 2.55, "asymmetry": 0.9}, "Si3": {"Vzz_1e21_V_per_m2": -3.07, "asymmetry": 0.96}, "Si4": {"Vzz_1e21_V_per_m2": 3.86, "asymmetry": 0.65}, "Si5": {"Vzz_1e21_V_per_m2": -2.51, "asymmetry": 0.32}, "Si6": {"Vzz_1e21_V_per_m2": -3.22, "asymmetry": 0.2}, "Si7": {"Vzz_1e21_V_per_m2": -1.79, "asymmetry": 0.69}, "Si8": {"Vzz_1e21_V_per_m2": 1.87, "asymmetry": 0.39}, "N1": {"Vzz_1e21_V_per_m2": -3.33, "asymmetry": 0.42, "isotope": "14N", "quadrupole_coupling_size_MHz": 1.65, "highest_NQR_line_MHz": 1.41}, "N2": {"Vzz_1e21_V_per_m2": -2.99, "asymmetry": 0.48, "isotope": "14N", "quadrupole_coupling_size_MHz": 1.48, "highest_NQR_line_MHz": 1.29}, "N3": {"Vzz_1e21_V_per_m2": 9.36, "asymmetry": 0.19, "isotope": "14N", "quadrupole_coupling_size_MHz": 4.63, "highest_NQR_line_MHz": 3.69}, "N4": {"Vzz_1e21_V_per_m2": 2.74, "asymmetry": 0.85, "isotope": "14N", "quadrupole_coupling_size_MHz": 1.35, "highest_NQR_line_MHz": 1.3}, "N5": {"Vzz_1e21_V_per_m2": 2.91, "asymmetry": 0.67, "isotope": "14N", "quadrupole_coupling_size_MHz": 1.44, "highest_NQR_line_MHz": 1.32}, "N6": {"Vzz_1e21_V_per_m2": 2.67, "asymmetry": 0.34, "isotope": "14N", "quadrupole_coupling_size_MHz": 1.32, "highest_NQR_line_MHz": 1.1}, "N7": {"Vzz_1e21_V_per_m2": -2.9, "asymmetry": 0.52, "isotope": "14N", "quadrupole_coupling_size_MHz": 1.43, "highest_NQR_line_MHz": 1.26}, "N8": {"Vzz_1e21_V_per_m2": -3.33, "asymmetry": 0.73, "isotope": "14N", "quadrupole_coupling_size_MHz": 1.65, "highest_NQR_line_MHz": 1.54}, "N9": {"Vzz_1e21_V_per_m2": -1.9, "asymmetry": 0.81, "isotope": "14N", "quadrupole_coupling_size_MHz": 0.941, "highest_NQR_line_MHz": 0.897}, "N10": {"Vzz_1e21_V_per_m2": 1.18, "asymmetry": 0.99, "isotope": "14N", "quadrupole_coupling_size_MHz": 0.583, "highest_NQR_line_MHz": 0.582}, "N11": {"Vzz_1e21_V_per_m2": 2.6, "asymmetry": 0.83, "isotope": "14N", "quadrupole_coupling_size_MHz": 1.29, "highest_NQR_line_MHz": 1.23}, "N12": {"Vzz_1e21_V_per_m2": -3.27, "asymmetry": 0.94, "isotope": "14N", "quadrupole_coupling_size_MHz": 1.62, "highest_NQR_line_MHz": 1.59}, "N13": {"Vzz_1e21_V_per_m2": -2.74, "asymmetry": 0.89, "isotope": "14N", "quadrupole_coupling_size_MHz": 1.36, "highest_NQR_line_MHz": 1.32}, "N14": {"Vzz_1e21_V_per_m2": 2.19, "asymmetry": 0.75, "isotope": "14N", "quadrupole_coupling_size_MHz": 1.08, "highest_NQR_line_MHz": 1.02}, "N15": {"Vzz_1e21_V_per_m2": 1.59, "asymmetry": 0.45, "isotope": "14N", "quadrupole_coupling_size_MHz": 0.786, "highest_NQR_line_MHz": 0.678}, "N16": {"Vzz_1e21_V_per_m2": 1.08, "asymmetry": 0.97, "isotope": "14N", "quadrupole_coupling_size_MHz": 0.534, "highest_NQR_line_MHz": 0.53}, "N17": {"Vzz_1e21_V_per_m2": 2.09, "asymmetry": 0.83, "isotope": "14N", "quadrupole_coupling_size_MHz": 1.03, "highest_NQR_line_MHz": 0.991}, "N18": {"Vzz_1e21_V_per_m2": 2.27, "asymmetry": 0.33, "isotope": "14N", "quadrupole_coupling_size_MHz": 1.12, "highest_NQR_line_MHz": 0.936}}}, "structure": {"cell": {"a": 7.537, "b": 7.527, "c": 7.605, "alpha": 81.16, "beta": 79.62, "gamma": 79.94}, "sites": [["Ca", "1a", 0, 0, 0], ["Ca", "1a", 0.0239, 0.0493, 0.4222], ["Ca", "1a", 0.3139, 0.3403, 0.3359], ["Ca", "1a", 0.3457, 0.3354, 0.7507], ["Ca", "1a", 0.5603, 0.7244, 0.7174], ["Ca", "1a", 0.6826, 0.7178, 0.1008], ["Al", "1a", 0.6532, 0.3245, 0.0482], ["Al", "1a", 0.7014, 0.3943, 0.4296], ["Al", "1a", 0.9696, 0.6712, 0.3855], ["Si", "1a", 0.0312, 0.4064, 0.085], ["Si", "1a", 0.0531, 0.7217, 0.7547], ["Si", "1a", 0.2889, 0.6688, 0.0483], ["Si", "1a", 0.3545, 0.7431, 0.4181], ["Si", "1a", 0.3869, 0.0535, 0.0838], ["Si", "1a", 0.6313, 0.0072, 0.3756], ["Si", "1a", 0.7046, 0.0661, 0.7573], ["Si", "1a", 0.9396, 0.3681, 0.7118], ["N", "1a", 0.0212, 0.4925, 0.8528], ["N", "1a", 0.1122, 0.563, 0.1859], ["N", "1a", 0.1222, 0.2461, 0.5928], ["N", "1a", 0.1276, 0.7362, 0.5222], ["N", "1a", 0.1775, 0.1993, 0.1039], ["N", "1a", 0.2117, 0.7779, 0.8592], ["N", "1a", 0.3374, 0.8291, 0.1817], ["N", "1a", 0.4539, 0.9015, 0.4809], ["N", "1a", 0.4714, 0.5275, 0.4581], ["N", "1a", 0.4852, 0.5232, 0.9946], ["N", "1a", 0.4921, 0.0422, 0.869], ["N", "1a", 0.5406, 0.1364, 0.1908], ["N", "1a", 0.6897, 0.146, 0.5263], ["N", "1a", 0.7924, 0.2317, 0.8441], ["N", "1a", 0.8112, 0.3886, 0.1865], ["N", "1a", 0.8315, 0.8774, 0.2895], ["N", "1a", 0.8405, 0.5076, 0.5455], ["N", "1a", 0.8418, 0.8579, 0.7967]], "relaxed_in": "r²SCAN", "starting_structure": "a calculated one from the Materials Project"}, "ground_state": {"method": "r²SCAN", "program": "dft", "energy_above_hull_meV_per_atom": 87, "magnetic_order": "ferromagnetic", "kind_of_order_is_decided_in_this_method": false}, "notes_on_the_results": {"notes": ["By Löwdin's projections, Al1's p orbital along the axis of Vzz holds 0.50 electrons, and the two across it 0.46 each on average; Al2's p orbital along the axis of Vzz holds 0.51 electrons, and the two across it 0.46 each on average; Al3's p orbital along the axis of Vzz holds 0.49 electrons, and the two across it 0.45 each on average. These counts move charge from anions to cations, so they compare only between sites with like neighbours, and to about 0.03 electron. In our tests an imbalance of under 0.2 electron followed the gradient poorly.", "Where the asymmetry is near 1, Vzz's sign and axis say little.", "The remaining notes are on the crystal's structure and ground state.", "The magnetic order is undecided, since the lowest states are too close to rank with confidence. The spins lie 7.5 Å or more apart and hardly couple, so they would be paramagnetic at all but the lowest temperatures.", "The gap depends on the order: in r²SCAN and on the same k-points, another state, with opposed spins and no net moment, has a gap that is 0.08 eV wider."]}, "run_times": {"this_property": ["r²SCAN single point with electric field gradients (35 atoms, 108 k-points, spin-polarised): 89 s on 16 vCPUs (AMD EPYC).", "r²SCAN single point (35 atoms, 108 k-points, spin-polarised): 2.1 min on 16 vCPUs (AMD EPYC).", "Together these used 58 vCPU-minutes."]}}